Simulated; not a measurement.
{"material": "amorphous SiO₂/largely crystalline HfO₂ with an oxide layer of 50% Sr and 50% Ta", "family": "dipole layers between amorphous silica and largely crystalline hafnia", "design": {"dopant": "Ta", "codopant": "Sr", "share": 50}, "added_cations_1e14_per_cm2": {"Sr": 3.63, "Ta": 3.63}, "method": "Learned potentials made this structure. NEP89 quenched the two films, and PET-MAD relaxed them, and then, with every mass set to 25 u, melted the middle of the stack at 5000 K, held it at 3200 K for 4.5 ps, cooled it to 1400 K in 9 ps and then to 100 K, and relaxed it. r²SCAN at 500 eV (PAW, Γ point, dipole correction) then relaxed it for up to 12 steps, towards 0.12 eV/Å. Atoms tagged 0 stayed where the potentials put them, and those tagged 2 moved as one body. The undoped stacks' and crystalline oxides' values were calculated beforehand in the DFT code, with the same PAW files. A threshold shift is the vacuum step of a blank, which is the same stack with a layer of HfO₂, less this stack's.", "check_against_measurements": "This method missed its check: for six elements, differences between mean shifts were 0.32 V off, where 0.25 was allowed and predicting no change gives 0.44. That supports a large change's direction, and not its size. The other quantities are unchecked. Measured with Sr alone, in other stacks: the most negative of five caps of unknown dose (Kirsch et al., Applied Physics Letters, 2008), whose shifts were 0.25 to 0.6 V in size (Sivasubramani et al., VLSI Symposium 2007).", "limits": "There is no silicon channel, gate metal or fixed charge, and the layer was put at the interface by hand. The potentials have no explicit long-range electrostatics. PET-MAD's energies favour large dipoles more than r²SCAN's do, so it probably exaggerates differences between layers. The slab's free faces can set its gap. The melt's height is fixed by an assumed volume for each oxide, which the added thickness mostly repeats.", "note": "This is one small glass. Its step scatters from glass to glass by 0.6 to 1.2 V, depending on the layer, so only the mean of many is a prediction. A state's shares are as the DFT code divides it among the atoms, and another division would give other shares.", "zero_of_the_shifts": "The blank only adds HfO₂ to HfO₂, which should shift nothing, yet its vacuum step lies 0.26 ± 0.05 V from that of the stack with no layer, for an unknown cause. So the zero of these shifts is unsure by about that much, and those from the blank were mostly more negative than the measured ones.", "threshold_shift_of_all_cells_V": {"mean": -0.627, "standard_error": 0.074, "cells": 128, "mean_from_the_stack_with_no_layer": -0.362}, "r2SCAN": {"vacuum_step_hafnia_less_silica_eV": -0.635, "slab_gap_eV": 4.196, "highest_filled_state_shares": {"O": 0.93, "Si": 0.0, "Hf": 0.04, "Sr": 0.0, "Ta": 0.02}, "lowest_empty_state_shares": {"O": 0.39, "Si": 0.02, "Hf": 0.06, "Sr": 0.04, "Ta": 0.5}, "threshold_shift_V": -0.249, "largest_force_left_eV_per_angstrom": 0.093, "dopants": {"Sr": {"effective_coordination_number": 5.2, "oxygen_bond_angstrom": 2.542, "share_of_its_oxygens_on_Si": 0.37, "share_of_its_oxygens_on_Hf": 0.47}, "Ta": {"effective_coordination_number": 4.31, "oxygen_bond_angstrom": 1.887, "share_of_its_oxygens_on_Si": 0.25, "share_of_its_oxygens_on_Hf": 0.44}}, "Si_O_Si_bridges": 43, "oxygens_on_one_Si": 10, "O_O_bonds": 0}, "structure_from_the_learned_potentials": {"cell_angstrom": [10.5, 10.5, 29.0], "elements": "O Si O O O O Si O O O Si O O Si O O Si Si Si O O Si O O O Si Si O Si O O O Si O O Si Si O O Si O Si O Si O O O O Si Si O O Si O O Si O O Si O O O O O O O Si O O O Si O O O Hf O O O O O Hf O O Hf O O Hf O O O Hf O O O Hf O O O Hf O Hf O O O O O O O O O O O Hf O O Hf Hf Hf O O Hf O O Hf Hf Hf Hf Hf Hf Hf O O O Hf Hf Hf O O O O O O Hf O O O Sr O O O Ta O O Sr O O Ta Sr Ta O Sr O O Ta O O", "tags": "0100100010110011011101001011001101001001100010000001001000010111011011111122122211121122122121122121112221121222221121222221212221111111211112121111111111111111111111", "positions_angstrom": [[7.891, 5.193, 6.233], [9.283, 1.966, 10.375], [6.822, 0.282, 7.963], [1.609, 0.13, 7.913], [1.689, 2.002, 10.173], [0.536, 1.276, 5.792], [8.693, 3.921, 6.897], [8.406, 7.182, 7.934], [3.424, 8.14, 11.607], [0.491, 7.145, 7.826], [8.761, 4.791, 9.958], [7.803, 1.867, 9.766], [2.058, 3.404, 5.283], [9.74, 7.282, 8.873], [9.708, 6.095, 9.986], [7.206, 9.099, 9.855], [4.563, 2.6, 8.171], [2.4, 6.795, 11.557], [4.884, 3.116, 15.811], [7.283, 5.214, 10.404], [5.439, 8.671, 7.666], [10.297, 8.55, 11.459], [3.94, 5.146, 5.144], [1.858, 6.798, 5.553], [2.603, 6.091, 10.088], [4.308, 0.776, 5.843], [5.994, 6.12, 10.828], [0.87, 7.333, 11.734], [6.03, 9.64, 8.816], [7.02, 7.79, 5.76], [6.697, 10.017, 12.429], [2.934, 0.094, 11.105], [7.302, 1.797, 8.229], [10.108, 8.589, 9.812], [4.41, 7.724, 5.398], [0.564, 7.515, 6.23], [7.245, 8.835, 11.486], [9.622, 7.086, 5.602], [4.414, 2.258, 5.094], [3.142, 1.742, 10.892], [9.434, 1.186, 11.743], [1.221, 1.483, 8.715], [6.127, 2.892, 8.269], [3.434, 6.524, 5.88], [4.415, 3.945, 14.469], [3.928, 3.719, 7.217], [5.436, 10.142, 5.485], [4.317, 1.161, 7.434], [8.194, 6.815, 6.354], [3.628, 3.622, 5.628], [8.135, 2.38, 6.945], [4.556, 5.984, 18.079], [0.884, 2.815, 6.212], [3.536, 6.479, 7.49], [10.128, 1.418, 9.088], [1.424, 10.497, 6.291], [8.848, 4.271, 8.458], [2.868, 0.084, 5.555], [5.616, 8.594, 6.049], [9.509, 3.587, 10.801], [0.703, 9.109, 5.973], [6.397, 7.457, 11.647], [0.822, 7.75, 15.138], [4.921, 10.005, 9.9], [10.112, 3.799, 6.124], [4.102, 2.33, 9.7], [3.602, 6.856, 9.024], [1.507, 2.741, 7.728], [5.13, 6.588, 9.518], [8.765, 8.403, 11.993], [3.576, 9.296, 10.417], [3.085, 8.418, 9.15], [5.031, 9.244, 14.48], [8.331, 1.014, 17.913], [10.056, 0.457, 22.376], [8.308, 9.841, 22.09], [9.956, 0.752, 20.311], [6.556, 9.519, 23.901], [8.307, 7.118, 21.897], [8.304, 1.868, 21.89], [9.926, 4.653, 18.3], [10.472, 2.783, 18.799], [1.385, 5.412, 18.359], [4.805, 8.372, 23.478], [1.479, 8.14, 17.986], [8.442, 0.452, 14.395], [1.305, 8.373, 23.482], [1.304, 4.595, 22.092], [6.716, 9.618, 16.202], [4.805, 9.842, 22.087], [8.305, 3.119, 23.476], [6.588, 1.136, 20.19], [8.306, 4.593, 22.09], [10.063, 5.785, 20.248], [8.542, 7.264, 19.823], [3.056, 1.826, 23.846], [3.06, 7.078, 23.854], [2.74, 2.935, 19.581], [6.555, 5.706, 22.381], [3.05, 0.522, 20.257], [6.363, 0.142, 14.37], [5.396, 1.689, 15.179], [4.803, 4.594, 22.091], [6.552, 7.078, 23.849], [6.554, 1.827, 23.844], [3.127, 5.831, 20.238], [1.475, 0.452, 17.997], [4.802, 7.119, 21.894], [6.579, 5.813, 14.058], [4.803, 1.868, 21.89], [10.052, 1.825, 23.849], [1.305, 9.843, 22.089], [3.055, 0.457, 22.375], [1.302, 7.121, 21.9], [10.171, 8.311, 19.871], [8.378, 1.961, 19.705], [8.307, 8.371, 23.48], [3.229, 4.486, 18.45], [3.054, 9.519, 23.902], [1.302, 1.87, 21.892], [4.804, 3.119, 23.476], [10.057, 9.518, 23.905], [10.053, 7.076, 23.858], [1.289, 7.136, 19.723], [10.055, 5.709, 22.384], [1.245, 1.516, 19.708], [1.304, 3.121, 23.478], [6.557, 0.456, 22.374], [3.054, 5.709, 22.383], [3.198, 9.801, 18.414], [7.503, 8.868, 19.085], [8.502, 6.166, 18.096], [9.966, 4.411, 16.392], [6.521, 5.113, 18.074], [4.624, 7.192, 19.739], [4.704, 1.9, 19.71], [6.554, 4.267, 23.904], [6.517, 6.25, 20.055], [2.993, 8.392, 19.98], [5.174, 3.741, 19.096], [2.954, 9.31, 16.317], [10.054, 4.266, 23.906], [5.098, 8.052, 16.196], [3.053, 4.267, 23.906], [2.707, 5.852, 12.79], [3.175, 2.46, 12.268], [2.721, 9.056, 13.815], [0.453, 9.72, 12.395], [0.708, 0.032, 15.051], [6.109, 3.887, 16.549], [10.068, 0.652, 13.536], [0.231, 2.335, 13.857], [9.505, 8.962, 16.849], [1.3, 3.838, 12.309], [4.82, 8.535, 18.182], [3.495, 3.28, 16.741], [4.834, 5.581, 13.715], [8.633, 6.293, 15.463], [7.995, 9.754, 17.559], [5.051, 5.281, 11.795], [0.978, 2.35, 16.244], [4.08, 6.863, 14.919], [6.533, 6.782, 16.662], [0.97, 9.011, 16.386], [4.529, 0.762, 18.155], [8.015, 3.788, 18.971]]}, "structure_after_r2SCAN": {"cell_angstrom": [10.5, 10.5, 29.0], "elements": "O Si O O O O Si O O O Si O O Si O O Si Si Si O O Si O O O Si Si O Si O O O Si O O Si Si O O Si O Si O Si O O O O Si Si O O Si O O Si O O Si O O O O O O O Si O O O Si O O O Hf O O O O O Hf O O Hf O O Hf O O O Hf O O O Hf O O O Hf O Hf O O O O O O O O O O O Hf O O Hf Hf Hf O O Hf O O Hf Hf Hf Hf Hf Hf Hf O O O Hf Hf Hf O O O O O O Hf O O O Sr O O O Ta O O Sr O O Ta Sr Ta O Sr O O Ta O O", "tags": "0100100010110011011101001011001101001001100010000001001000010111011011111122122211121122122121122121112221121222221121222221212221111111211112121111111111111111111111", "positions_angstrom": [[7.891, 5.193, 6.233], [9.276, 1.94, 10.386], [6.822, 0.282, 7.963], [1.609, 0.13, 7.913], [1.693, 2.002, 10.169], [0.536, 1.276, 5.792], [8.693, 3.921, 6.897], [8.406, 7.182, 7.934], [3.387, 8.086, 11.572], [0.491, 7.145, 7.826], [8.768, 4.769, 9.963], [7.801, 1.87, 9.761], [2.058, 3.404, 5.283], [9.74, 7.282, 8.873], [9.69, 6.094, 9.983], [7.193, 9.055, 9.838], [4.563, 2.6, 8.171], [2.363, 6.738, 11.504], [4.713, 2.907, 15.742], [7.282, 5.151, 10.415], [5.439, 8.671, 7.666], [10.271, 8.508, 11.438], [3.94, 5.146, 5.144], [1.858, 6.798, 5.553], [2.58, 6.064, 10.032], [4.308, 0.776, 5.843], [5.976, 6.042, 10.813], [0.842, 7.29, 11.706], [6.03, 9.64, 8.816], [7.02, 7.79, 5.76], [6.622, 9.922, 12.401], [2.907, 0.065, 11.065], [7.302, 1.797, 8.229], [10.098, 8.592, 9.797], [4.41, 7.724, 5.398], [0.564, 7.515, 6.23], [7.21, 8.765, 11.462], [9.622, 7.086, 5.602], [4.414, 2.258, 5.094], [3.142, 1.709, 10.878], [9.393, 1.132, 11.741], [1.221, 1.483, 8.715], [6.127, 2.892, 8.269], [3.434, 6.524, 5.88], [4.286, 3.789, 14.418], [3.928, 3.719, 7.217], [5.436, 10.142, 5.485], [4.317, 1.161, 7.434], [8.194, 6.815, 6.354], [3.628, 3.622, 5.628], [8.135, 2.38, 6.945], [4.4, 5.675, 18.053], [0.884, 2.815, 6.212], [3.536, 6.479, 7.49], [10.128, 1.413, 9.091], [1.424, 10.497, 6.291], [8.848, 4.271, 8.458], [2.868, 0.084, 5.555], [5.616, 8.594, 6.049], [9.518, 3.562, 10.805], [0.703, 9.109, 5.973], [6.388, 7.375, 11.63], [0.69, 7.488, 15.07], [4.918, 9.983, 9.907], [10.112, 3.799, 6.124], [4.101, 2.312, 9.693], [3.61, 6.839, 9.019], [1.507, 2.741, 7.728], [5.134, 6.537, 9.499], [8.738, 8.359, 11.962], [3.565, 9.266, 10.408], [3.099, 8.403, 9.124], [4.924, 9.063, 14.417], [8.212, 0.686, 17.885], [9.877, 0.123, 22.333], [8.13, 9.507, 22.046], [9.782, 0.424, 20.272], [6.378, 9.185, 23.858], [8.129, 6.783, 21.854], [8.125, 1.533, 21.847], [9.746, 4.329, 18.289], [10.297, 2.459, 18.776], [1.21, 5.082, 18.338], [4.627, 8.037, 23.435], [1.324, 7.804, 17.92], [8.336, 0.318, 14.378], [1.126, 8.039, 23.439], [1.126, 4.26, 22.049], [6.583, 9.399, 16.161], [4.626, 9.508, 22.044], [8.126, 2.784, 23.433], [6.414, 0.812, 20.13], [8.127, 4.258, 22.047], [9.88, 5.455, 20.207], [8.363, 6.94, 19.788], [2.878, 1.492, 23.802], [2.882, 6.743, 23.811], [2.567, 2.602, 19.501], [6.377, 5.372, 22.338], [2.88, 0.193, 20.21], [6.247, -0.033, 14.355], [5.205, 1.481, 15.104], [4.625, 4.26, 22.047], [6.374, 6.744, 23.806], [6.376, 1.492, 23.8], [2.965, 5.503, 20.196], [1.281, 0.11, 17.97], [4.623, 6.784, 21.851], [6.504, 5.603, 14.015], [4.625, 1.533, 21.847], [9.873, 1.491, 23.806], [1.126, 9.508, 22.046], [2.876, 0.123, 22.332], [1.124, 6.786, 21.856], [10.002, 7.974, 19.807], [8.205, 1.636, 19.675], [8.128, 8.036, 23.437], [3.066, 4.187, 18.421], [2.876, 9.185, 23.859], [1.123, 1.536, 21.849], [4.625, 2.784, 23.432], [9.878, 9.183, 23.862], [9.874, 6.741, 23.815], [1.118, 6.809, 19.674], [9.876, 5.374, 22.34], [1.066, 1.188, 19.681], [1.125, 2.786, 23.435], [6.379, 0.121, 22.331], [2.876, 5.374, 22.339], [3.028, 9.49, 18.392], [7.334, 8.544, 19.048], [8.326, 5.842, 18.061], [9.809, 4.108, 16.383], [6.353, 4.805, 18.054], [4.454, 6.876, 19.703], [4.528, 1.582, 19.663], [6.376, 3.932, 23.86], [6.344, 5.926, 20.016], [2.809, 8.063, 19.941], [5.002, 3.421, 19.048], [2.814, 9.038, 16.28], [9.876, 3.932, 23.863], [4.982, 7.857, 16.163], [2.875, 3.932, 23.862], [2.653, 5.769, 12.721], [3.19, 2.4, 12.266], [2.606, 8.86, 13.82], [0.427, 9.665, 12.373], [0.564, -0.212, 15.043], [5.952, 3.639, 16.489], [9.975, 0.516, 13.541], [0.19, 2.164, 13.908], [9.354, 8.65, 16.791], [1.297, 3.715, 12.429], [4.654, 8.241, 18.161], [3.329, 3.033, 16.665], [4.761, 5.41, 13.665], [8.496, 6.02, 15.486], [7.856, 9.437, 17.533], [5.002, 5.188, 11.734], [0.84, 2.07, 16.288], [3.999, 6.676, 14.86], [6.374, 6.558, 16.64], [0.82, 8.72, 16.351], [4.341, 0.464, 18.099], [7.836, 3.462, 18.938]]}, "run_times": ["melt and quench of 2 cells with the learned potential PET-MAD, 64 runs (166 atoms): 3,141 to 6,192 s each on 4 vCPUs (AMD EPYC).", "r²SCAN relaxation, 128 runs (166 atoms): 117 to 1,399 s each on 16 vCPUs (AMD EPYC, Intel Xeon).", "HSE06 single point, 4 runs (166 atoms): 472 to 750 s each on 16 vCPUs (AMD EPYC, Intel Xeon)."]}